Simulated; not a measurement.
{"material": "amorphous Ge₃₅Sb₃₂Te₃₃", "family": "selector and phase-change alloys", "design": {"base": "Ge", "second": "Te", "second_percent": 33, "third": "Sb", "third_percent": 32, "fourth": null, "fourth_percent": 0}, "nominal_atomic_percent": {"Ge": 35.0, "Sb": 32.0, "Te": 33.0}, "method": "One cell of this glass, which learned potentials quenched from the melt and DFT then relaxed. One cell's values scatter about the glass's. The melts were cooled under a load, which was chosen to bring six trial glasses near their measured densities. So fast a quench leaves more disorder than a real glass has, and the composition may really crystallise or unmix. VASP then calculated the cells in r²SCAN+rVV10 at one k-point, without spin. A cell counts as relaxed if no force is over 0.15 eV/Å. A learned potential proposes how the ions follow a strain or a field, and directions in which it slides are pinned. That can leave one cell's modulus a fifth too high. The moduli are Voigt's averages, an upper bound. Neighbours are counted within 0.4 Å of the sum of their covalent radii but not across four-membered rings, and their means are over the atoms. The mean bond length averages each kind of bond's median. The formation energy is from the elements' crystals and molecules, whose runs had their own cutoff and k-meshes, with no correction. The electrons' responses are plain r²SCAN's. The spectrum is of independent electrons on a finer mesh, with the empty bands raised by HSE06's shift. Tauc's line is fitted where α is 100,000 to 400,000 per cm. The index is at 1550 nm, from that spectrum alone. The index leaves out the defects' absorption, below the Tauc gap or under 0.25 eV in r²SCAN. A nearly gapless cell's index can be a fifth from the others'.", "check_against_measurements": {"summary": "Against measurements on chalcogenide films and glasses, this method's mean error, and its root-mean-square error in a change, were: density 3% low and 4% (32 cases, and 1 with no value); Young's modulus 14% low and 20% (32 cases); index 7% high and 11% (18 cases); dielectric constant κ 4% high and 24% (8 cases, and 2 with no value); Tauc gap 22% low and 29% (27 cases). Over amorphous materials of all sorts, they were 1% high and 2% for 50 bond lengths, and 1% high and 13% for 53 coordination numbers. Between like materials the Tauc gap did no better than predicting no change. There were too few cases to judge dielectric constant κ. No formation energy or thermal conductivity was compared.", "properties": {"density": {"bar": "met", "least_change_taken_as_resolved": "10%"}, "Young's modulus": {"bar": "missed, with an error in a change of 20%, against a bar of 13% and 44% for predicting no change", "least_change_taken_as_resolved": "22%"}, "refractive index": {"bar": "missed, with an error in a change of 11%, against a bar of 3.5% and 22% for predicting no change", "least_change_taken_as_resolved": "13%"}, "mean bond length": {"bar": "missed, with an error in a change of 2.7% among films, against a bar of 2% and 22% for predicting no change", "least_change_taken_as_resolved": "4%"}, "mean coordination number": {"bar": "missed, with an error in a change of 13% (15% among films), against a bar of 10% and 69% for predicting no change", "least_change_taken_as_resolved": "17%"}}, "failed": {"Tauc gap, between like materials": "an error in a change of 29%, against a bar of 9% and 24% for predicting no change"}}, "atoms_in_the_cell": {"Ge": 35, "Sb": 32, "Te": 33}, "density_g_per_cm3": 5.806, "youngs_modulus_gpa": 30.528, "mean_coordination": 3.08, "mean_bond_length_angstrom": 2.738, "formation_energy_ev_per_atom": 0.099, "refractive_index": 5.553, "bulk_modulus_gpa": 24.243, "shear_modulus_gpa": 11.831, "hse06_gap_between_levels_at_gamma_ev": 0.383, "failures": ["It gave no response to a field. Its gap in r²SCAN is under 0.25 eV, which is too narrow for a finite field."], "structure_from_the_learned_potential": {"cubic_cell_side_angstrom": 14.415, "positions_angstrom": {"Ge": [[4.364, 2.009, 6.932], [11.536, 9.707, 4.928], [10.09, 8.947, 7.702], [8.751, 9.078, 10.965], [11.958, 10.6, 8.342], [13.056, 1.496, 13.164], [1.021, 1.94, 12.72], [0.041, 11.703, 3.74], [7.989, 9.699, 8.681], [2.211, 7.234, 1.188], [2.495, 0.423, 14.089], [11.643, 3.542, 13.75], [13.473, 8.443, 5.896], [10.796, 12.052, 5.424], [3.103, 14.288, 6.681], [7.882, 3.068, 0.947], [7.561, 10.036, 4.295], [5.659, 8.836, 8.165], [7.442, 13.496, 0.559], [3.569, 6.794, 4.968], [8.713, 12.188, 4.166], [9.685, 6.772, 11.209], [6.249, 1.299, 0.319], [3.202, 7.505, 11.247], [4.428, 3.28, 11.418], [6.657, 6.461, 3.206], [5.612, 4.348, 9.457], [2.633, 10.909, 8.179], [12.626, 13.287, 4.355], [12.421, 3.938, 1.786], [13.308, 1.003, 5.378], [13.564, 0.6, 0.999], [7.628, 3.485, 5.749], [14.388, 3.254, 8.715], [14.402, 5.077, 7.02]], "Sb": [[0.361, 7.354, 3.768], [3.953, 1.525, 1.68], [14.172, 7.407, 8.291], [6.399, 9.065, 2.109], [6.068, 13.308, 7.05], [2.072, 2.47, 10.281], [10.721, 12.943, 7.883], [11.349, 0.197, 2.449], [10.667, 2.918, 8.424], [11.013, 6.708, 8.862], [7.069, 10.079, 12.809], [1.072, 4.422, 13.776], [7.065, 14.314, 4.482], [9.638, 12.315, 1.675], [0.377, 8.974, 13.858], [4.104, 13.344, 12.627], [11.462, 2.731, 4.117], [10.897, 12.295, 13.083], [13.8, 11.669, 13.886], [1.032, 13.172, 1.274], [11.158, 10.299, 11.013], [3.95, 4.218, 13.868], [1.58, 4.959, 4.895], [5.944, 1.156, 12.03], [8.069, 4.584, 11.224], [12.058, 14.27, 11.272], [0.363, 13.116, 11.575], [13.044, 8.181, 11.669], [2.675, 9.32, 4.651], [5.275, 11.986, 0.661], [8.115, 12.347, 8.9], [2.565, 9.967, 12.179]], "Te": [[13.154, 1.006, 8.012], [9.349, 8.167, 5.146], [4.875, 10.872, 9.838], [3.397, 4.261, 7.834], [9.383, 1.952, 10.818], [5.663, 6.937, 10.375], [0.665, 10.649, 10.13], [9.835, 1.687, 14.377], [4.229, 7.098, 13.725], [11.212, 6.871, 13.31], [11.986, 4.99, 6.043], [2.874, 9.746, 1.862], [7.975, 12.829, 12.448], [12.564, 6.492, 2.133], [1.26, 5.749, 11.059], [5.413, 10.548, 5.72], [6.025, 6.485, 5.851], [4.256, 13.337, 2.947], [7.671, 5.265, 14.047], [2.527, 14.27, 9.295], [8.728, 5.198, 8.115], [0.391, 2.793, 1.968], [12.558, 4.054, 10.383], [12.558, 10.161, 2.513], [6.494, 1.569, 8.381], [2.569, 8.137, 7.947], [5.323, 2.65, 4.58], [1.449, 1.215, 4.964], [9.292, 1.259, 5.888], [8.594, 4.361, 3.234], [8.753, 9.322, 0.574], [4.128, 5.673, 2.595], [14.275, 10.925, 6.419]]}}, "structure_relaxed_by_dft": {"cubic_cell_side_angstrom": 14.496, "positions_angstrom": {"Ge": [[4.483, 1.967, 6.903], [11.56, 9.802, 4.956], [10.183, 9.048, 7.818], [8.79, 9.165, 11.052], [12.141, 10.675, 8.37], [13.101, 1.508, 13.199], [0.977, 1.936, 12.69], [14.366, 11.685, 3.515], [8.015, 9.732, 8.759], [2.328, 7.257, 1.229], [2.462, 0.516, 14.17], [11.684, 3.57, 13.77], [13.536, 8.524, 5.837], [10.879, 12.167, 5.507], [3.126, 14.348, 6.594], [7.975, 3.061, 1.049], [7.607, 10.121, 4.376], [5.659, 8.823, 8.273], [7.489, 13.554, 0.63], [3.664, 6.789, 4.945], [8.77, 12.276, 4.262], [9.657, 6.83, 11.337], [6.293, 1.292, 0.43], [3.211, 7.495, 11.367], [4.419, 3.249, 11.508], [6.76, 6.573, 3.187], [5.671, 4.302, 9.56], [2.704, 10.944, 8.292], [12.665, 13.361, 4.323], [12.416, 3.936, 1.785], [13.413, 0.949, 5.433], [13.497, 0.561, 0.961], [7.689, 3.639, 5.71], [14.473, 3.184, 8.679], [14.483, 5.099, 7.032]], "Sb": [[0.345, 7.388, 3.732], [3.966, 1.465, 1.772], [14.237, 7.493, 8.252], [6.374, 9.248, 2.221], [6.147, 13.43, 7.115], [2.123, 2.425, 10.245], [10.79, 13.019, 7.985], [11.299, 0.197, 2.488], [10.675, 3.002, 8.547], [11.064, 6.787, 9.019], [7.106, 10.179, 12.877], [0.986, 4.479, 13.654], [7.173, 14.433, 4.511], [9.712, 12.33, 1.73], [0.293, 9.023, 13.933], [4.061, 13.464, 12.696], [11.579, 2.759, 4.189], [11.016, 12.363, 13.198], [13.97, 11.783, 13.904], [1.019, 13.35, 1.274], [11.178, 10.411, 11.052], [3.852, 4.19, 13.916], [1.576, 5.044, 4.899], [5.943, 1.147, 12.203], [8.016, 4.624, 11.35], [12.152, 14.319, 11.336], [0.4, 13.188, 11.543], [13.016, 8.262, 11.746], [2.897, 9.369, 4.7], [5.277, 12.051, 0.608], [8.151, 12.397, 8.966], [2.588, 9.986, 12.335]], "Te": [[13.162, 0.958, 8.084], [9.413, 8.247, 5.28], [4.852, 10.864, 9.988], [3.5, 4.194, 7.889], [9.371, 2.047, 10.933], [5.691, 6.918, 10.376], [0.702, 10.613, 10.246], [9.842, 1.714, 14.366], [4.298, 7.049, 13.793], [11.193, 6.966, 13.446], [12.012, 4.935, 6.118], [2.828, 9.828, 1.891], [8.063, 12.914, 12.527], [12.696, 6.516, 2.094], [1.227, 5.759, 11.007], [5.355, 10.663, 5.694], [6.106, 6.57, 5.878], [4.42, 13.385, 3.028], [7.742, 5.269, 14.219], [2.705, 14.318, 9.254], [8.803, 5.277, 8.167], [0.256, 2.733, 1.989], [12.746, 4.079, 10.423], [12.29, 10.183, 2.453], [6.598, 1.495, 8.416], [2.553, 8.136, 7.972], [5.452, 2.677, 4.534], [1.47, 1.395, 5.068], [9.434, 1.44, 6.023], [8.875, 4.396, 3.291], [8.661, 9.257, 0.58], [4.21, 5.661, 2.609], [0.048, 10.966, 6.183]]}}, "run_times": ["melt and quench on a learned NEP in LAMMPS, and an anneal on PET-MAD-S 1.6, 6 runs (100 atoms): 1,016 to 1,062 s each on 4 vCPUs (AMD EPYC).", "r²SCAN+rVV10 relaxation in VASP, 6 runs (100 atoms): 402 to 2,094 s each on 16 vCPUs (AMD EPYC).", "r²SCAN response to a field in VASP, 2 runs (100 atoms): 2,212 to 3,080 s each on 16 vCPUs (AMD EPYC).", "r²SCAN+rVV10 force constants in VASP, 2 runs (100 atoms): 431 to 471 s each on 16 vCPUs (AMD EPYC).", "r²SCAN+rVV10 elastic constants in VASP, 6 runs (100 atoms): 649 to 1,046 s each on 16 vCPUs (AMD EPYC, Intel Xeon).", "HSE06 levels in VASP, 4 runs (100 atoms): 134 to 243 s each on 16 vCPUs (AMD EPYC).", "r²SCAN optical spectrum in VASP, 4 runs (100 atoms): 338 to 416 s each on 16 vCPUs (AMD EPYC, Intel Xeon).", "r²SCAN response to a field in VASP, with no result, 2 runs: 61 to 67 s each on 16 vCPUs (AMD EPYC, Intel Xeon)."]}